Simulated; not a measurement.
{"material": "amorphous Zr oxynitride with 50% N", "nominal_atomic_percent": {"N": 30.77, "O": 30.77, "Zr": 38.46}, "how_its_cells_were_made": "The learned potential PET-MAD-S 1.6 cooled 6 melts of about 104 atoms (starting temperature 3600 to 4400 K) at 87 to 870 K/ps, with its pressure corrected to DFT's, to 45% of their starting temperature, and then to 300 K in a few ps. VASP, in r²SCAN+rVV10 without spin, then relaxed each glass's atoms and volume at 0 K. Springs kept the hot anions from pairing. So fast a quench leaves more disorder than a real glass has, and the composition may really crystallise or unmix.", "cell": "Number 2 of 6. One cell's values scatter about the glass's.", "atoms_in_the_cell": {"N": 32, "O": 32, "Zr": 40}, "structure": {"method": "A learned potential's quench, last relaxed in r²SCAN+rVV10 by our DFT code.", "cubic_cell_side_angstrom": 11.08, "positions_angstrom": {"N": [[9.26, 8.43, 2.94], [1.96, 10.16, 6.09], [10.46, 8.08, 0.19], [4.73, 2.38, 5.11], [3.16, 0.81, 10.66], [7.24, 5.6, 7.01], [10.29, 6.53, 6.13], [7.35, 2.4, 3.77], [5.22, 2.76, 10.43], [6.09, 7.98, 2.3], [9.59, 0.41, 3.78], [1.68, 7.78, 7.64], [3.33, 8.21, 10.49], [1.87, 7.05, 4.84], [10.69, 3.22, 3.68], [1.38, 6.31, 9.83], [9.61, 9.32, 8.04], [4.95, 10.43, 5.47], [7.46, 7.87, 5.02], [1.36, 2.47, 9.61], [1.56, 10.39, 9.14], [10.55, 1.0, 6.38], [7.2, 0.1, 8.85], [7.69, 2.14, 6.72], [7.48, 3.74, 9.19], [5.33, 10.04, 10.99], [6.9, 1.16, 0.68], [0.75, 9.6, 3.26], [4.31, 5.97, 7.13], [4.57, 0.6, 8.02], [3.84, 3.03, 2.09], [2.44, 2.34, 7.07]], "O": [[3.11, 4.38, 9.94], [8.45, 5.85, 1.44], [4.16, 8.81, 7.91], [10.73, 4.23, 8.64], [10.13, 3.64, 6.29], [4.85, 3.42, 7.77], [4.41, 5.16, 4.46], [2.04, 0.95, 4.02], [10.28, 9.22, 5.45], [1.49, 4.84, 6.83], [1.4, 6.97, 2.19], [9.29, 6.4, 8.68], [4.31, 0.07, 2.53], [10.2, 5.06, 11.05], [10.36, 5.86, 3.49], [4.52, 7.81, 4.71], [1.01, 4.03, 1.36], [9.12, 10.85, 0.79], [6.17, 4.29, 1.47], [3.96, 6.21, 1.38], [7.39, 8.18, 10.82], [1.25, 9.83, 0.69], [6.86, 5.34, 4.0], [10.34, 1.09, 9.07], [3.41, 8.78, 2.6], [2.1, 4.02, 4.41], [6.95, 10.74, 3.42], [7.62, 10.59, 6.16], [5.24, 6.24, 10.03], [8.91, 2.89, 1.33], [1.17, 1.17, 1.54], [6.8, 8.22, 7.73]], "Zr": [[5.91, 9.94, 7.34], [8.65, 7.71, 7.02], [4.81, 1.04, 0.78], [6.39, 2.0, 8.34], [9.03, 0.18, 7.76], [5.3, 7.88, 0.36], [9.34, 2.21, 5.0], [10.08, 4.48, 1.96], [0.27, 4.79, 5.0], [5.55, 3.69, 3.49], [1.8, 2.74, 2.8], [8.73, 4.4, 7.72], [2.27, 10.58, 2.31], [5.77, 5.15, 8.41], [7.2, 3.2, 0.13], [8.28, 1.15, 2.27], [3.41, 4.15, 6.13], [4.28, 4.36, 0.57], [0.31, 6.19, 7.83], [3.23, 6.89, 8.94], [3.4, 2.35, 9.11], [0.92, 4.35, 10.38], [0.04, 7.72, 4.15], [0.4, 10.97, 4.79], [3.6, 10.13, 9.56], [10.36, 9.55, 1.64], [5.98, 6.42, 5.53], [9.05, 6.84, 10.74], [3.2, 6.81, 3.25], [3.02, 8.36, 6.1], [3.42, 0.76, 6.05], [8.49, 9.68, 4.43], [7.71, 6.97, 2.98], [0.93, 0.67, 10.5], [6.41, 1.15, 5.12], [1.45, 7.7, 0.33], [5.22, 9.48, 3.48], [7.34, 10.34, 10.7], [0.6, 9.55, 7.65], [0.43, 2.45, 7.71]]}}, "density": {"method": "The volume that VASP's r²SCAN+rVV10 gave after the learned potential's quench.", "known_error": "It was 4% from the measured density (root mean square) in 45 oxide glasses and dense films.", "g_per_cm3": 5.63}, "thermal_conductivity": {"method": "Calculated by the harmonic theory of Allen and Feldman, in r²SCAN+rVV10 without spin, by our plane-wave PAW DFT code. That relaxed the cell's atoms again at its volume, to 0.003 eV/Å, and found its force constants by perturbation theory, at 500 eV and Γ. They were interpolated to 4×4×4 wavevectors, with the long-ranged forces of the Born charges. A mode's diffusivity sums its couplings to the others by the heat flux, and we gave that sum's delta function a Gaussian's standard deviation of 1.1 meV, which is four spacings of the lower half of the modes. The modes have Bose–Einstein statistics, and the structure is frozen at every temperature. Anharmonicity, the long free paths of sound waves, any electrons' heat and a film's interfaces are left out.", "known_error": "It usually reads low, and it failed its check on films. For about 55 bulk oxide glasses at room temperature, it gave a median 0.8 of the measured value, and 0.65 to 1.1 for eight in ten. About a quarter of those were measured as diffusivities, which we multiplied by our own heat capacities. For 19 oxide and nitride films the median was 0.8 too, but that range was 0.5 to 1.6, and it predicted the changes between one laboratory's films no better than assuming none. In–Zn and In–Ga–Zn oxides read 0.45 to 0.75, and no oxide of Hf or Zr could be checked. Other temperatures are nearly unchecked, and the cold values can be much lower still, as Si₃N₄'s was at 100 K.", "cautions": ["Some of these results are doubtful; see the notes after them."], "at_300_k_w_per_m_k": 1.02, "along_x_y_and_z_at_300_k_w_per_m_k": [1.08, 1.01, 0.975], "by_temperature_w_per_m_k": {"100 K": 0.494, "150 K": 0.702, "200 K": 0.848, "250 K": 0.95, "300 K": 1.02, "400 K": 1.11, "500 K": 1.15, "600 K": 1.18}, "notes_on_the_results": {"cautions": ["In this cell, some interpolated modes away from Γ are imaginary, and are left out."]}}, "dielectric_response": {"method": "Perturbation theory in r²SCAN+rVV10 by our DFT code, on a shifted 2×2×2 mesh, with the ions' part from the harmonic modes at Γ. One soft mode can dominate that part in a cell.", "known_error": "These weren't themselves checked against measurements. In 356 oxide cells both constants were a median 2% above those of a method in VASP, whose static constant erred by about 25% against measured oxides. That one was 1.6 to 1.8 times too high for five of nine films with much La or Zr, and only 0.4 to 0.6 of the four highest measured constants, those of Nb₂O₅, SrTa₂O₆, LaLuO₃ and a bismuth borate.", "electronic_dielectric_constant": 6.59, "static_dielectric_constant": 35.6, "mean_born_charges_e": {"N": -3.51, "O": -2.83, "Zr": 5.07}}, "notes_on_the_results": {"remarks": ["5 of the 6 melts showed Bragg peaks at first, and ended amorphous only when cooled again, faster."]}, "run_times": ["r²SCAN+rVV10 relaxation, perturbation theory with a field and Allen–Feldman sums in our DFT code (104 atoms): 718 s on 16 vCPUs (AMD EPYC)."]}